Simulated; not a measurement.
{"formula": "TaW2MnB4", "space_group": "Pmm2", "property": "plasma frequency and Fermi velocity", "method": {"name": "r²SCAN", "program": "The DFT code and BoltzTraP2 26.3.1", "known_error": "In our tests on 28 metals, its plasma frequencies missed the measured ones by 13% in the median and were mostly too high, most of all in the magnets Fe and FeSn, at 1.7 and 2.6 times the measured."}, "notes": ["BoltzTraP2 interpolated the bands from 420 irreducible k-points. The sums over the Fermi surface are at 300 K, without spin–orbit coupling. The plasma frequency is Drude's, unscreened. All electrons are taken to have one mean free path λ, which isn't calculated. Correlations that make electrons heavier are left out.", "These are the figures of the magnetic order that is given, and can change much with that order.", "The remaining notes are on the crystal's structure and ground state.", "r²SCAN can give a metal moments that are too large, or that the real one lacks, and can choose the wrong order."], "caution": "The crystal's structure or ground state is in some doubt; see the notes after the results.", "values": {"plasma_frequency_eV": 4.44, "rms_fermi_velocity_1e5_m_per_s": 5.19, "resistivity_times_mean_free_path_1e-16_ohm_m2": 13.9, "lowest_plasma_frequency_eV": 4.17, "highest_plasma_frequency_eV": 4.75, "resistivity_times_mean_free_path_along_best_axis_1e-16_ohm_m2": 11.5, "resistivity_times_mean_free_path_along_worst_axis_1e-16_ohm_m2": 15.5, "spin_polarisation_of_current_percent": -5}, "structure": {"cell": {"a": 3.076, "b": 3.188, "c": 8.315}, "sites": [["Ta", "1a", 0, 0, 0], ["W", "1b", 0, 0.5, 0.4891], ["W", "1d", 0.5, 0.5, 0.7832], ["Mn", "1c", 0.5, 0, 0.2819], ["B", "1a", 0, 0, 0.6968], ["B", "1b", 0, 0.5, 0.2135], ["B", "1c", 0.5, 0, 0.5683], ["B", "1d", 0.5, 0.5, 0.0911]], "relaxed_in": "r²SCAN", "starting_structure": "a calculated one, made by putting other elements into a structure from the Materials Project or the Crystallography Open Database and relaxing it with the learned potential PET-OMat"}, "ground_state": {"method": "r²SCAN", "program": "dft", "energy_above_hull_meV_per_atom": 27, "magnetic_order": "ferromagnetic", "kind_of_order_is_decided_in_this_method": false}, "notes_on_the_results": {"notes": ["The plasma frequency is 4.75 eV along a, 4.39 along c and 4.17 along b, with a root mean square of 4.44.", "The resistivity times λ is 11.5 × 10⁻¹⁶ Ω m² along a, 15.5 along c and 15.5 along b, with a harmonic mean of 13.9.", "The mean plasma frequency is 3.06 eV for the majority spin and 3.22 eV for the minority spin, which add in squares. In these sums the two spins have 0.14 and 0.14 states per eV and atom, with root-mean-square velocities of 5.08 and 5.29 × 10⁵ m/s. With one relaxation time, the current's spin polarisation is 5%, in favour of the minority spin.", "The remaining notes are on the crystal's structure and ground state.", "The magnetic order is undecided, since the lowest states are too close to rank with confidence."]}, "run_times": {"this_property": ["r²SCAN single point with band energies, 3 runs (8 atoms, 1,056 k-points, spin-polarised): from 20 s (bands at 168 k-points) to 22 s (bands at 420 k-points) on 16 vCPUs (AMD EPYC), summing to 62 s.", "BoltzTraP2, band interpolation and Boltzmann transport, 2 runs (8 atoms, 11 bands): 9 s (168 irreducible k-points) and 10 s (420 irreducible k-points) on 4 vCPUs (AMD EPYC).", "Together these used 18 vCPU-minutes."]}}